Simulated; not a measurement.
{"formula": "Ho2Pd2In", "space_group": "P4/mbm", "property": "surface energy and work function", "of": {"face": "(2 0 1)", "termination": "Pd, with Ho at 0.27 Å beneath it as cut"}, "method": {"name": "r²SCAN on a slab", "program": "our DFT code", "known_error": "In our r²SCAN tests, work functions were 0.2 eV too low on average and up to 0.7 (37 faces of 16 crystals), and five elements' mean surface energies within 21% of measurement; compounds' are untested."}, "notes": ["The surface stress is rough: in our test on one face of a metal, it went from 0.8 to 1.9 N/m with the mesh and the thickness.", "The slab is bare and stoichiometric. A learned potential (PET-OMat) chose its cut and starting positions, from which r²SCAN relaxed it. A reconstruction may have been missed, and no other thickness was tried.", "The remaining notes are on the crystal's structure and ground state.", "Ho is calculated as trivalent, with its 4f electrons held in the core, so their moment and levels are left out. Its PAW file is pslibrary's, regenerated with an added f projector that was set by agreement with VASP."], "caution": "The crystal's structure or ground state is in some doubt; see the notes after the results.", "structure": {"cell": {"a": 7.675, "c": 3.642}, "sites": [["Ho", "4g", 0.1736, 0.6736, 0], ["Pd", "4h", 0.372, 0.872, 0.5], ["In", "2b", 0, 0, 0.5]], "relaxed_in": "r²SCAN", "starting_structure": "a calculated one from the Materials Project", "slab": {"atoms": 40, "thickness_A": 10.6, "surface_cell": {"a": 7.68, "b": 10.58, "gamma": 90.0}}}, "values": {"surface_energy_J_per_m2": 1.16, "work_function_eV": 3.62, "tensile_surface_stress_averaged_over_directions_N_per_m": 0.9, "outer_atoms_move_out_from_slab_middle_A": {"Pd": -0.19}}, "ground_state": {"method": "r²SCAN", "program": "our DFT code", "energy_above_hull_meV_per_atom": 0, "magnetic_order_without_4f_moments": "none"}, "notes_on_the_results": {"notes": ["The cut breaks 14.8 Ho–Pd (2.82 to 2.97 Å), 9.9 Ho–In (3.37 Å), 4.9 Ho–Ho (3.64 Å), 4.9 Pd–In (3.02 Å) and 2.5 In–In (3.64 Å) bonds per nm², for the two new faces together.", "The remaining notes are on the crystal's structure and ground state.", "Learned potentials relaxed some other structures of this formula and put them higher, and DFT didn't calculate them, so one may still be lower."]}, "run_times": {"this_property": ["The learned potential PET-OMat, first guess at the structure, which DFT may not use (10 atoms): 7 s on 4 vCPUs (Intel Xeon).", "The learned potential PET-OMat, screening and relaxations of candidate slabs, 3 runs (at most 112 atoms): from 27 s (1 face) to 4.1 min (10 faces) on 16 vCPUs (AMD EPYC), summing to 5.2 min.", "Our DFT code, r²SCAN relaxation in a fixed cell, 5 runs (cell with vacuum): from 59 s (20 atoms, 50 k-points, 4 steps) to 6.1 min (60 atoms, 20 k-points, 5 steps) on 16 vCPUs, summing to 12 min.", "Our DFT code, r²SCAN relaxation in a fixed cell (40 atoms, 30 k-points, cell with vacuum, 4 steps): 6 s on one H100 GPU.", "Our DFT code, r²SCAN single point, 2 runs: 75 s (10 atoms, 1,200 k-points) and 4.1 min (40 atoms, 48 k-points, cell with vacuum) on 4 vCPUs (AMD EPYC).", "Our DFT code, r²SCAN single point, 7 runs: from 27 s (10 atoms, 1,080 k-points) to 7.4 min (60 atoms, 45 k-points, cell with vacuum) on 16 vCPUs (Intel Xeon), summing to 15 min.", "Our DFT code, r²SCAN single point, 2 runs: 4 s (20 atoms, 540 k-points) and 6 s (40 atoms, 60 k-points, cell with vacuum) on one H100 GPU.", "Together these used 8.9 vCPU-hours and 15 s of an H100.", "These runs were for 6 cuts of its faces together."]}}